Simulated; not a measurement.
{"formula": "PtGa8O8", "space_group": "Fm-3m", "property": "band gap", "method": {"name": "HSE06, without phonons or spin–orbit coupling, but for the values that name the coupling", "program": "dft", "known_error": "We have no test on such crystals, and in our tests on nine compounds of Pd, Pt or Ir without moments, none an oxide, fluoride or chloride, HSE06 missed the measured gap by 0.3 eV on average, either way."}, "notes": ["If this gap lies between the filled and the empty d levels of Pt, excitations within that shell can absorb light far below it.", "The change that spin–orbit coupling makes to the gap is from HSE06 made self-consistent with it."], "values": {"band_gap_eV": 2.89, "gap_type": "direct", "valence_top_at": "Γ", "conduction_bottom_at": "Γ", "least_direct_gap_eV": 2.89, "band_gap_with_spin_orbit_eV": 2.75, "least_direct_gap_with_spin_orbit_eV": 2.75}, "structure": {"cell": {"a": 9.405}, "sites": [["Pt", "4a", 0, 0, 0], ["Ga", "8c", 0.25, 0.25, 0.25], ["Ga", "24e", 0.2573, 0, 0], ["O", "32f", 0.364, 0.364, 0.364]], "relaxed_in": "r²SCAN", "starting_structure": "a guess, made by putting other elements into another crystal's structure, and relaxing or resizing it with learned potentials"}, "ground_state": {"method": "r²SCAN", "program": "dft", "energy_above_hull_meV_per_atom": 1, "band_gap_eV": 2.21, "band_gap_with_spin_orbit_eV": 2.08, "magnetic_order": "none"}, "run_times": {"this_property": ["HSE06 single point, 2 runs (17 atoms): 7 s (16 k-points) and 16 s (4×4×4 k-mesh) on 16 vCPUs (AMD EPYC).", "HSE06+SOC single point (17 atoms, 16 k-points): 43 s on 16 vCPUs (AMD EPYC).", "Together these used 18 vCPU-minutes."]}}